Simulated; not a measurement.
{"formula": "C15H12N4S", "space_group": "P-1", "property": "relaxed structure and formation energy", "method": {"name": "r²SCAN+rVV10", "program": "dft", "known_error": "On molecular and organic crystals with hydrogen in our tests, none with a Hubbard U, it put 14 formation energies 0.1 eV per atom below their measured enthalpies, and made volumes 5% too small, on average. Its competing phases and elements may have used any of our builds. Put on one zero, their energies agreed within 0.13 meV per atom in nine of ten, but about one magnetic run in fifty ended in another state."}, "notes": ["The hull is built from a list of measured and predicted phases of these elements, in the same method. Most of those were relaxed by a learned potential and then loosely by DFT, which in a few left the potential's cell as it was.", "The formation energy leaves out zero-point energy, which matters with so much hydrogen.", "The cohesive energy is relative to free atoms, and not to free molecules.", "An organic compound can lie far above the hull and still keep, since its bonds change only over high barriers.", "The groups are judged by their atoms' distances, and leave out bonds to metals.", "A label such as C1 counts that element's sites, in the structure's order.", "The formation energy is relative to graphite, H₂ molecules, N₂ molecules and orthorhombic S₈.", "Our list of phases has no other structure of this formula, so none was compared.", "In a crystal of molecules, the gap in r²SCAN+rVV10 was typically 35 to 45% narrower than by G₀W₀ in our tests."], "values": {"formation_energy_eV_per_atom": 0.079, "energy_above_hull_meV_per_atom": 272, "cohesive_energy_eV_per_atom": 5.11, "band_gap_eV": 2.5, "gap_is_direct": false, "least_direct_gap_eV": 2.54, "density_g_per_cm3": 1.39, "volume_Å3_per_atom": 10.45, "magnetic_order": "none", "covalent_groups_of_non_metals_per_formula_unit": {"C15H12N4S": 1}, "dimensions_of_bonding": 0, "is_polar": false, "nearest_neighbours_Å": {"C–H": 1.08, "C–N": 1.16, "C–C": 1.34, "C–S": 1.66}, "neighbours": {"C1 and C14": "2 H at 1.09 Å (109° apart), 1 N at 1.45 Å and 1 C at 1.51 Å (N–C–C 112 to 113°)", "C2 and C13": "2 H at 1.08 to 1.09 Å (119° apart) and 1 C at 1.34 Å", "C3 and C15": "3 C at 1.34 to 1.51 Å", "C4, C5, C9 and C12": "1 H at 1.08 Å and 2 C at 1.39 to 1.40 Å (C–C–C 117 to 122°)", "C6 and C11": "1 N at 1.16 Å and 1 C at 1.42 Å (N–C–C 177 to 178°)", "C7 and C10": "1 N at 1.38 to 1.39 Å and 2 C at 1.39 to 1.40 Å", "C8": "2 N at 1.38 Å (106° apart) and 1 S at 1.66 Å", "H1, H2, H3, H4, H5, H6, H7, H8, H9, H10, H11 and H12": "1 C at 1.08 to 1.09 Å", "N1 and N4": "3 C at 1.38 to 1.45 Å", "N2 and N3": "1 C at 1.16 Å", "S": "1 C at 1.66 Å"}, "lowest_mixture_of_other_formulas": [{"formula": "C", "share_of_atoms": 0.453}, {"formula": "(NH4)2S", "space_group": "Fm-3m", "share_of_atoms": 0.344, "formation_energy_eV_per_atom": -0.377, "structure_is_from": "OQMD"}, {"formula": "NH3", "space_group": "P2_13", "share_of_atoms": 0.125, "formation_energy_eV_per_atom": -0.365, "structure_is_from": "the Materials Project"}, {"formula": "C3H6N6", "space_group": "P2_1/c", "share_of_atoms": 0.078, "formation_energy_eV_per_atom": -0.23}], "energy_above_that_mixture_meV_per_atom": 272}, "structure": {"cell": {"a": 8.442, "b": 9.465, "c": 9.695, "alpha": 70.33, "beta": 90.54, "gamma": 68.06}, "sites": [["C", "2i", 0.0151, 0.3176, 0.295], ["C", "2i", 0.0295, 0.1437, 0.1454], ["C", "2i", 0.0295, 0.806, 0.7447], ["C", "2i", 0.059, 0.6889, 0.3835], ["C", "2i", 0.1244, 0.6614, 0.2591], ["C", "2i", 0.1363, 0.8708, 0.6549], ["C", "2i", 0.1538, 0.5786, 0.5209], ["C", "2i", 0.2626, 0.4388, 0.7651], ["C", "2i", 0.2794, 0.5298, 0.2716], ["C", "2i", 0.3077, 0.4452, 0.5335], ["C", "2i", 0.3592, 0.0347, 0.8473], ["C", "2i", 0.3739, 0.4185, 0.4098], ["C", "2i", 0.4363, 0.0394, 0.3098], ["C", "2i", 0.4771, 0.7889, 0.2539], ["C", "2i", 0.4855, 0.0637, 0.7584], ["H", "2i", 0.0022, 0.9473, 0.8783], ["H", "2i", 0.0595, 0.207, 0.6278], ["H", "2i", 0.058, 0.3874, 0.1999], ["H", "2i", 0.1104, 0.1948, 0.0772], ["H", "2i", 0.0532, 0.7454, 0.1504], ["H", "2i", 0.1195, 0.2551, 0.3893], ["H", "2i", 0.3269, 0.5149, 0.1716], ["H", "2i", 0.3444, 0.0166, 0.382], ["H", "2i", 0.3773, 0.7836, 0.3239], ["H", "2i", 0.4312, 0.7971, 0.1448], ["H", "2i", 0.4649, 0.1453, 0.2951], ["H", "2i", 0.4949, 0.317, 0.4202], ["N", "2i", 0.1289, 0.5703, 0.664], ["N", "2i", 0.2231, 0.9195, 0.5777], ["N", "2i", 0.2535, 0.0119, 0.9155], ["N", "2i", 0.3702, 0.362, 0.6833], ["S", "2i", 0.2891, 0.3863, 0.9479]], "relaxed_in": "r²SCAN+rVV10", "before_relaxation": {"source": "a measured one from the Crystallography Open Database", "space_group": "P-1", "cell": {"a": 8.627, "b": 9.827, "c": 9.827, "alpha": 70.55, "beta": 89.73, "gamma": 67.85}, "sites": [["C", "2i", 0.0016, 0.3244, 0.2836], ["C", "2i", 0.0064, 0.1615, 0.136], ["C", "2i", 0.0441, 0.7935, 0.7536], ["C", "2i", 0.0717, 0.6759, 0.399], ["C", "2i", 0.133, 0.6466, 0.2774], ["C", "2i", 0.1431, 0.8618, 0.6588], ["C", "2i", 0.1631, 0.5698, 0.5332], ["C", "2i", 0.266, 0.4368, 0.7726], ["C", "2i", 0.2803, 0.518, 0.2885], ["C", "2i", 0.3092, 0.4402, 0.5442], ["C", "2i", 0.3526, 0.047, 0.8427], ["C", "2i", 0.3718, 0.4114, 0.4219], ["C", "2i", 0.4369, 0.0256, 0.3061], ["C", "2i", 0.4813, 0.7863, 0.2471], ["C", "2i", 0.4828, 0.0736, 0.7589], ["H", "2i", 0.0222, 0.9145, 0.8805], ["H", "2i", 0.0264, 0.2372, 0.6085], ["H", "2i", 0.0405, 0.3823, 0.2], ["H", "2i", 0.0706, 0.2057, 0.0745], ["H", "2i", 0.074, 0.7147, 0.1857], ["H", "2i", 0.0942, 0.2689, 0.3632], ["H", "2i", 0.3186, 0.5031, 0.2038], ["H", "2i", 0.3525, 0.0105, 0.3607], ["H", "2i", 0.3917, 0.7813, 0.306], ["H", "2i", 0.4425, 0.7988, 0.1495], ["H", "2i", 0.4647, 0.1105, 0.2973], ["H", "2i", 0.4702, 0.3248, 0.4293], ["N", "2i", 0.139, 0.5645, 0.6748], ["N", "2i", 0.2216, 0.9131, 0.5808], ["N", "2i", 0.2485, 0.0267, 0.9075], ["N", "2i", 0.3703, 0.3598, 0.6919], ["S", "2i", 0.2894, 0.3861, 0.9522]]}}, "measured": ["Measured at an unlisted temperature: a = 8.627 Å, b = 9.827 Å, c = 9.827 Å, α = 70.55°, β = 89.73° and γ = 67.85° (Mohamed et al., Acta Crystallographica E, 2009; COD 2223978). The relaxed volume is 7.2% smaller. In the measured cell, the relaxed fractional coordinates put every atom but H within 0.21 Å of its measured place, and every H within 0.37 Å. A measured place of H is often rough, above all where it was found with X-rays, which hardly see H and put it too near the atom that it is bonded to."], "notes_on_the_results": {"notes": ["DFT reaches this structure both by itself and after a learned potential has taken the relaxation's first steps. No distortion of lower symmetry was looked for, except any that an order of spins or orbitals brings, so the crystal may be unstable against one.", "Its volume ends 7% smaller than in the measured structure from which it began. The calculation leaves out thermal and zero-point expansion.", "The strongest bonds, judged by their lengths, form separate C₁₅H₁₂N₄S groups, and the shortest contact between those is H–N at 2.25 Å. Between atoms other than H it is C–N at 3.21 Å.", "No moments survive from a start with parallel spins.", "The band gap is indirect, from the zone-boundary point k = (0, 0, 0.5) to the zone-boundary point k = (0, 0.5, 0). The least direct gap lies at the zone-boundary point k = (0, 0.5, 0). Here k is in the reciprocal axes of the conventional cell."]}, "run_times": {"relaxation_and_ground_state": ["The learned potential PET-MAD, first guess at the structure, which DFT may not use (64 atoms): 38 s on 4 vCPUs (Intel Xeon).", "r²SCAN+rVV10 single point, 2 runs (64 atoms, 18 k-points, spin-polarised): 15 to 16 s each on 16 vCPUs (AMD EPYC).", "r²SCAN+rVV10 relaxation, 4 runs (64 atoms): from 14 s (18 k-points, 2 steps) to 43 s (18 k-points, 14 steps) on 16 vCPUs (AMD EPYC), summing to 1.8 min.", "r²SCAN+rVV10 single point with band energies, 2 runs (64 atoms, 18 k-points): 13 s (bands at 15 k-points) and 45 s (bands at 68 k-points) on 16 vCPUs.", "Together these used 54 vCPU-minutes."]}}